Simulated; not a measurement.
{"formula": "Hf8Co3Cu", "space_group": "C222", "property": "magnetocrystalline anisotropy and orbital moments", "method": {"name": "r²SCAN with spin–orbit coupling, in the projected form, by second variation, summed by tetrahedra", "program": "dft", "known_error": "On 20 ferromagnetic metals in our tests, given their measured structures and orders, it had the measured easy direction for 16 and the anisotropy constant within a factor of two for 10, but another order can reverse its sign. r²SCAN has no unique form for spins that can tilt. On 60 random magnets with small cells, in the DFT code but with smearing, older PAW data and coarser k-meshes, the spin–orbit part in its multicollinear form, which we trust less, differed from the projected form's by a median of 21%, and had the other sign for 6. In the projected form, second variation came within 10% of self-consistent runs for 56 of the 58 of those that had both."}, "notes": ["With so heavy an element, second variation can be a third off a self-consistent result.", "The anisotropy is for 0 K, and includes the dipolar energy. We haven't tested the orbital moments against measurements.", "The remaining notes are on the crystal's structure and ground state.", "r²SCAN puts the magnetic metals Cr, Fe and Co too low in energy beside many of their compounds, so one that has been made can seem unstable, most of all where that element is among its competing phases.", "r²SCAN can give a metal moments that are too large, or that the real one lacks, and can choose the wrong order."], "structure": {"cell": {"a": 5.481, "b": 8.921, "c": 8.88}, "sites": [["Hf", "4k", 0.25, 0.25, 0.5785], ["Hf", "4k", 0.25, 0.25, 0.9235], ["Hf", "8l", 0.2482, 0.4224, 0.2431], ["Co", "2a", 0, 0, 0], ["Co", "2b", 0, 0.5, 0], ["Co", "2c", 0.5, 0, 0.5], ["Cu", "2d", 0, 0, 0.5]], "relaxed_in": "r²SCAN", "starting_structure": "a calculated one, made by putting other elements into a structure from the Materials Project or the Crystallography Open Database and relaxing it with the learned potential PET-OMat"}, "values": {"anisotropy_constant_MJ_per_m3": 0.42, "anisotropy_energy_meV_per_magnetic_atom": 0.19, "easy_axis": "a", "hard_axis": "c", "direction_is_clear_of_the_k_point_error": true, "spin_magnetisation_T": 0.05, "orbital_moments_μB": {"spins along a": {"Hf1": -0.019, "Hf2": -0.003, "Hf3": 0.001, "Co1": 0.053, "Co2": 0.05, "Co3": 0.088}, "spins along b": {"Hf1": 0.0, "Hf2": -0.01, "Hf3": 0.003, "Co1": 0.038, "Co2": 0.031, "Co3": 0.056}}}, "ground_state": {"method": "r²SCAN", "program": "dft", "energy_above_hull_meV_per_atom": 74, "magnetic_order": "ferrimagnetic"}, "notes_on_the_results": {"notes": ["In the calculated order, spins are opposed in all of the Co1–Co2 pairs at 2.74 Å. An element's sites are numbered as they come in the structure. The real crystal's pattern can be another.", "Spin–orbit coupling is added to the collinear state by second variation. In r²SCAN the spin moments within atomic spheres are Hf1 −0.07, Co1 −0.65, Co2 0.68, Co3 1.12 μB.", "The easiest direction is a. Spins along b cost 0.191 meV per magnetic atom more, and along c, the hardest, 0.296. The barrier between the first two is K = 0.42 MJ/m³, to within about 0.06 from the k-points and how they are summed.", "In meV per magnetic atom, the energy along b less that along a is made of +0.165 from spin–orbit coupling in second variation with smearing, +0.027 from removing the smearing and −0.001 from the dipolar fields between the atoms (without a sample's shape). Half the change in each element's spin–orbit energy is Hf +0.136, Co +0.026, Cu +0.012. That splits what two elements cause together equally between them, and would add up to the first part if second order were exact.", "Orbital moments are means over a site's atoms, projected on orthogonalised (Löwdin) atomic orbitals, in second variation, and positive where parallel to the atom's spin.", "The anisotropy field 2|K|/M would be 21.0 T and the hardness 14.41, but no field, magnetic hardness or energy product is given as a value where μ₀M is under 0.2 T.", "The dipolar part is summed over the spin density of the run without spin–orbit coupling. It leaves out each atom's field on itself, taking an atom to be all the points that lie nearest to it. With touching spheres as the atoms, it would be +0.000 meV per magnetic atom, in place of −0.001.", "In its projected form, r²SCAN sees the spin density only along the direction that is being tested, so a tilt of the spins away from that direction has no exchange field.", "The finest k-mesh has 4,860 points. The directions' energies are summed on it by tetrahedra, which have no smearing but converge more slowly with the k-mesh. The density, the spin and orbital moments and the elements' shares have a Gaussian smearing of 0.1 eV. The PAW data and the cutoff, of 561 eV, are the defaults of the DFT code."]}, "run_times": {"this_property": ["r²SCAN single point (12 atoms, 180 k-points, spin-polarised): 1.9 min on 8 vCPUs (Intel Xeon).", "NumPy and SciPy, dipolar sum over the spin density: 8 s on 8 vCPUs (Intel Xeon).", "r²SCAN single point with force-theorem magnetic anisotropy, continued from the converged state, 2 runs (12 atoms, 180 k-points, spin-polarised): 10 min (1,440-point k-mesh for the non-self-consistent bands) and 31 min (4,860-point k-mesh for the non-self-consistent bands) on 8 vCPUs (Intel Xeon).", "Together these used 5.7 vCPU-hours."]}}